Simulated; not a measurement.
{"formula": "Gd3InO6", "space_group": "Cmc2_1", "property": "refractive index and optical absorption", "method": {"name": "r²SCAN by independent particles, moved to HSE06's gap, without excitons, local fields, phonons or spin–orbit coupling", "program": "dft", "known_error": "We have no test on magnets, and in our tests on 54 other crystals with direct gaps over 1.2 eV, it missed the refractive index measured below the gap by 3% on average."}, "notes": ["In a magnet one shift for all transitions is crude, and those within an ion's own shell, which colour many such crystals, are missing. r²SCAN misplaces the f levels of Gd, so the transitions from or to them are unreliable.", "Spin–orbit coupling, which is left out, may change the gap and this spectrum.", "The remaining notes are on the crystal's structure and ground state.", "The gap in r²SCAN is typically 20 to 30% too narrow, by our tests.", "r²SCAN can choose the wrong magnetic order, or give one to a crystal that really has none."], "caution": "The crystal's structure or ground state is in some doubt; see the notes after the results.", "structure": {"cell": {"a": 9.037, "b": 11.318, "c": 5.633}, "sites": [["Gd", "4a", 0, 0.1014, 0], ["Gd", "8b", 0.1957, 0.3939, 0.0521], ["In", "4a", 0, 0.3166, 0.5689], ["O", "4a", 0, 0.2807, 0.2169], ["O", "4a", 0, 0.4734, 0.7641], ["O", "8b", 0.1604, 0.0176, 0.2757], ["O", "8b", 0.1635, 0.2347, 0.7705]], "relaxed_in": "r²SCAN", "starting_structure": "a calculated one from the Alexandria database"}, "values": {"refractive_index_at_long_wavelengths": 2.01, "electronic_permittivity": 4.05, "refractive_index_at_589_nm": 2.05, "refractive_index_at_589_nm_by_polarisation": {"along a": 2.02, "along b": 2.04, "along c": 2.1}, "birefringence_at_long_wavelengths": 0.064, "birefringence_at_589_nm": 0.071, "abbe_number": 34, "onset_of_direct_absorption_at_1_per_μm_eV": 4.25, "onset_above_band_gap_eV": 0.24, "onset_of_direct_absorption_at_10_per_μm_eV": 4.88, "direct_absorption_at_589_nm_per_μm": 0, "efficiency_of_an_ideal_solar_cell_0.5_μm_thick_by_direct_absorption_percent": 0.0}, "ground_state": {"method": "r²SCAN", "program": "dft", "energy_above_hull_meV_per_atom": 45, "magnetic_order": "antiferromagnetic", "kind_of_order_is_decided_in_this_method": false}, "notes_on_the_results": {"notes": ["Every transition is moved up by 1.15 eV, which makes the least direct gap 4.13 eV, as in HSE06. The band gap in HSE06 is 4.01 eV, and without phonons nothing is absorbed between the two.", "The transition across r²SCAN's least direct gap, at Γ, is weak: its Kane energy 2|p|²/m is 0.49 eV, as a mean over polarisations (1.5 along a, 0.00 along b and 0.00 along c). The first transition at that point whose mean Kane energy is 1 eV or more lies 0.14 eV higher.", "Some polarisation reaches 1 per μm at 4.17 eV, and at 4.29 eV all of them do, a spread of 0.13 eV. By axis, it is first reached at 4.17 eV along a, 4.29 eV along b and 4.25 eV along c.", "The onsets share the error of HSE06's gap. In our tests on crystals other than halides to which it gave 4 to 6 eV, HSE06 missed 14 measured band gaps by 0.4 eV on average, nearly always too narrow, and 28 edges of absorption by as much, either way.", "The remaining notes are on the crystal's structure and ground state.", "Another structure of this formula, one from the Materials Project in space group R-3, lies 37 meV per atom below the crystal.", "The magnetic order is undecided, since the lowest states are too close to rank with confidence.", "The gap depends on the order: in r²SCAN and on the same k-points, another state, with a net moment of 7.0 μB per formula unit, has a gap that is 0.07 eV wider."]}, "run_times": {"this_property": ["HSE06 single point with band energies (20 atoms, 36 k-points, bands at 4 k-points, spin-polarised): 2.0 min on 16 vCPUs (AMD EPYC).", "r²SCAN single point with independent-particle optics, 2 runs (20 atoms, 128 k-points, spin-polarised): 2.1 min (1 k-point for the optics, 104 empty bands) and 16 min (134 empty bands) on 16 vCPUs (AMD EPYC).", "Together these used 5.3 vCPU-hours."]}}